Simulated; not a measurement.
{"formula": "NH3", "space_group": "P2_13", "property": "refractive index and optical absorption", "method": {"name": "r²SCAN+rVV10 by independent particles, moved to HSE06's gap, without excitons, local fields, phonons or spin–orbit coupling", "program": "dft", "known_error": "In our tests on three crystals of molecules or rare-gas atoms the refractive index was 6 to 9% too high, partly because their relaxed cells are denser than the measured ones."}, "notes": ["The onsets rest on HSE06's gap, which is too narrow in such crystals, and leave out excitons, which lower a real edge and so take back much of that error, or reverse it. In our two tests, that gap lay 0.3 and 0.4 eV above the measured edge of absorption.", "The remaining notes are on the crystal's structure and ground state.", "One of its competing phases is an azide, and r²SCAN makes azides too stable beside N₂. So an azide can seem stable though the real one would release energy by giving off N₂.", "In a crystal of molecules, the gap in r²SCAN+rVV10 was typically 35 to 45% narrower than by G₀W₀ in our tests."], "caution": "The crystal's structure or ground state is in some doubt; see the notes after the results.", "structure": {"cell": {"a": 4.889}, "sites": [["N", "4a", 0.0338, 0.0338, 0.0338], ["H", "12b", -0.1405, 0.1336, 0.9781]], "relaxed_in": "r²SCAN+rVV10", "starting_structure": "a calculated one from the Materials Project"}, "values": {"refractive_index_at_long_wavelengths": 1.5, "electronic_permittivity": 2.24, "refractive_index_at_589_nm": 1.51, "abbe_number": 62, "onset_of_direct_absorption_at_1_per_μm_eV": 6.61, "onset_above_band_gap_eV": 0.36, "onset_of_direct_absorption_at_10_per_μm_eV": 7.2, "direct_absorption_at_589_nm_per_μm": 0, "efficiency_of_an_ideal_solar_cell_0.5_μm_thick_by_direct_absorption_percent": 0.0}, "measured": ["Measured on NH3 (P213): refractive index 1.438 (film, at 670 nm, 95 K, two-angle laser interferometry)."], "ground_state": {"method": "r²SCAN+rVV10", "program": "dft", "energy_above_hull_meV_per_atom": 0, "magnetic_order": "none"}, "notes_on_the_results": {"notes": ["Every transition is moved up by 1.19 eV, which makes the least direct gap 6.25 eV, as in HSE06. That is also its band gap.", "The transition across r²SCAN+rVV10's least direct gap, at Γ, is forbidden or nearly so: its Kane energy 2|p|²/m is under 0.01 eV. The first transition at that point whose mean Kane energy is 1 eV or more lies 0.38 eV higher.", "Direct absorption that is under 1 per μm, but can still matter in a thick piece, begins at the least direct gap of 6.25 eV.", "Up to 13 eV, the mean ε₂, smoothed by 0.1 eV, has peaks of 2.4 at 9.5 eV and 1.7 at 12.2 eV.", "The remaining notes are on the crystal's structure and ground state.", "The crystal's relaxation moved far from the starting structure."]}, "run_times": {"this_property": ["HSE06 single point with band energies (16 atoms, 54 k-points, bands at 2 k-points): 9 s on 16 vCPUs (Intel Xeon).", "r²SCAN+rVV10 single point with independent-particle optics (16 atoms, 128 k-points, 50 bands, k·p interpolation between the k-points): 13 s on 4 vCPUs (Intel Xeon).", "r²SCAN+rVV10 single point with independent-particle optics (16 atoms, 128 k-points, 1 k-point for the optics, 25 empty bands): 10 s on 4 vCPUs (Intel Xeon).", "Together these used 3.9 vCPU-minutes."]}}